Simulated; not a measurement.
{"material": "amorphous Y₀.₈Ga₀.₂O₁.₅ on monolayer MoS₂", "family": "amorphous insulators on monolayer channels", "design": {"channel": "MoS2", "host": "Y", "guest": "Ga", "share": 0.2, "nitrogen": 0}, "what": "one periodic stack of amorphous Y₀.₈Ga₀.₂O₁.₅ and monolayer MoS₂, with two interfaces", "formula": "Ga9Mo12Y37H8O73S24", "method": "A stack is periodic, with one perfect trigonal prismatic sheet of 12 formula units between the two faces of a film of the insulator. The film was melted and quenched alone by the learned potential PET-MAD, with every mass set to 25 u, and four hydrogens on each face, which extra anions balance (two H₂O in an oxide). Restraints kept it within 21 Å, the anions apart, and each hydrogen on an anion near its face. That potential, with D3's dispersion, laid the sheet on the film and set the stack's height. Then r²SCAN+rVV10 relaxed its atoms for up to about eight steps at Γ, and r²SCAN at one other k-point lined up the sheet and the film's middle by the potentials at their atoms. The insulator's edges are medians over 6 cells of the glass alone, which PET-MAD quenched and r²SCAN relaxed. They are from PBE0 with 1/ε∞ of exact exchange, in one snapshot of PET-MAD's zero-point and 300 K vibrations. The sheet is cut from the 2H crystal, as r²SCAN+rVV10 relaxes that. Its edges are the free sheet's in HSE06, each moved as spin–orbit coupling moves r²SCAN's. The code is our DFT code, but for the crystal, the spin–orbit shifts and the glass's ε∞, which are VASP's.", "check_against_measurements": {"summary": "This method failed its check, against 20 barriers for holes by photoemission on MoS₂ and WS₂ of one or more layers. A change of insulator was 1.31 eV off (root mean square), where 0.5 was allowed and predicting no change gives 1.28. The values were 1.0 eV off, and the worst, one each of TiO₂ and ZnO, 2.5 eV. Three changes of channel on silica were 0.95 eV off, against 0.57. Six conduction edges by internal photoemission were from 0.4 eV too low to 1.4 eV too high. These figures are from before hydrogen was tethered to the anions in the melt. The channel's gap, which the barrier for electrons subtracts, is unchecked, as are the density, the permittivity and the bonds.", "properties": {}}, "caveats": ["The barriers rest on the dipoles of the film's faces, which the potential and the assumed amount of hydrogen set, and the standard errors leave that out. The potential feels no long-range field, and nothing keeps a film unpolarised. So a stack's barriers are for the film's middle, between faces whose own can differ by 2 eV. An insulator that is grown on a sheet may meet it quite differently, and its screening of the sheet's gap isn't included.", "A stack has a gap if r²SCAN gives it over 0.3 eV at its one k-point. The others are averaged in, and the mean is unsound if they are the majority.", "By our own rule, a cell is partly crystallised if its cations' strongest Bragg peak is over half a perfect crystal's. Glassy ones have 0.15 to 0.4 of it, and some lie between.", "The hybrid's gaps of these glasses can miss those of real films by about 2 eV either way. Silica's is 9.9 eV against a measured 8.9 (Afanas'ev and Stesmans, 2000).", "The quick quench leaves defects in some films, such as molecules of water, or silicon with under four anions."], "this_stack": {"electron_barrier_ev": 3.405, "hole_barrier_ev": 0.041, "r2scan_gap_at_one_k_point_ev": 1.052}, "mean_of_all_stacks": {"electron_barrier_ev": 3.084, "hole_barrier_ev": 0.362, "percent_with_a_gap": 100.0}, "partly_crystallised": false, "strongest_bragg_peak_of_the_cations": 0.264, "closest_pair_across_without_hydrogen": {"atoms": "S–O", "angstrom": 2.96}, "hydrogens_on_no_anion": 0, "oxygens_with_two_or_more_hydrogens": 0, "quench_ps": 14.4, "structure_from_learned_potential": {"lattice_angstrom": [[11.0, 0.0, 0.0], [-5.5, 9.526, 0.0], [0.0, 0.0, 24.712]], "sites_fractional": [["Mo", 0.1709, 0.6864, 0.0551], ["S", 0.8395, 0.3548, 0.9908], ["S", 0.8373, 0.3544, 0.1166], ["Mo", 0.3357, 0.0181, 0.0547], ["S", 0.0066, 0.6885, 0.9916], ["S", 0.0041, 0.6867, 0.1174], ["Mo", 0.1712, 0.187, 0.0552], ["S", 0.8414, 0.8552, 0.9922], ["S", 0.8402, 0.8556, 0.118], ["Mo", 0.3374, 0.5203, 0.0555], ["S", 0.007, 0.1886, 0.9917], ["S", 0.0058, 0.1882, 0.118], ["Mo", 0.5043, 0.8532, 0.0549], ["S", 0.1699, 0.5207, 0.9929], ["S", 0.1703, 0.5201, 0.1183], ["Mo", 0.505, 0.3558, 0.0548], ["S", 0.1713, 0.0213, 0.9919], ["S", 0.1712, 0.0206, 0.1178], ["Mo", 0.6735, 0.6901, 0.0546], ["S", 0.3377, 0.3527, 0.9927], ["S", 0.3384, 0.3538, 0.1182], ["Mo", 0.8418, 0.0219, 0.0547], ["S", 0.5056, 0.6879, 0.9925], ["S", 0.5058, 0.6882, 0.1181], ["Mo", 0.6733, 0.1889, 0.0533], ["S", 0.338, 0.8519, 0.992], ["S", 0.3368, 0.8526, 0.1176], ["Mo", 0.8386, 0.5213, 0.0537], ["S", 0.5022, 0.1874, 0.9922], ["S", 0.5055, 0.1867, 0.116], ["Mo", 0.0059, 0.8545, 0.0549], ["S", 0.6708, 0.5222, 0.9911], ["S", 0.6728, 0.5245, 0.1163], ["Mo", 0.0047, 0.3537, 0.0548], ["S", 0.6726, 0.02, 0.992], ["S", 0.6737, 0.0233, 0.1166], ["Ga", 0.987, 0.5782, 0.4696], ["Ga", 0.4794, 0.0759, 0.4737], ["Y", 0.2696, 0.4796, 0.3119], ["O", 0.7646, 0.9481, 0.536], ["O", 0.8532, 0.3096, 0.3554], ["O", 0.2752, 0.2851, 0.4233], ["O", 0.8841, 0.384, 0.4698], ["O", 0.3244, 0.5765, 0.7938], ["O", 0.0361, 0.0775, 0.6267], ["Y", 0.4794, 0.1026, 0.6083], ["O", 0.0021, 0.8008, 0.6128], ["O", 0.7236, 0.8368, 0.8796], ["O", 0.7432, 0.781, 0.6554], ["O", 0.6269, 0.189, 0.8784], ["O", 0.2018, 0.6145, 0.2744], ["Y", 0.5639, 0.1524, 0.2352], ["Y", 0.9972, 0.545, 0.3184], ["O", 0.3342, 0.6078, 0.4896], ["O", 0.437, 0.9051, 0.563], ["O", 0.011, 0.9128, 0.4894], ["O", 0.7039, 0.5142, 0.3312], ["O", 0.9158, 0.6655, 0.7114], ["O", 0.3199, 0.2676, 0.8289], ["O", 0.5554, 0.1783, 0.4079], ["O", 0.6515, 0.7214, 0.7643], ["Y", 0.9572, 0.574, 0.6295], ["Y", 0.1611, 0.8421, 0.5466], ["Y", 0.3335, 0.259, 0.7385], ["O", 0.6196, 0.6091, 0.5462], ["O", 0.5123, 0.9306, 0.455], ["O", 0.934, 0.6094, 0.4016], ["O", 0.9098, 0.6131, 0.5324], ["O", 0.1768, 0.744, 0.7734], ["Ga", 0.5675, 0.4181, 0.2806], ["Y", 0.966, 0.8896, 0.6907], ["O", 0.3974, 0.2418, 0.647], ["Y", 0.8288, 0.9092, 0.4485], ["O", 0.6499, 0.3825, 0.2205], ["Y", 0.6851, 0.017, 0.8672], ["Y", 0.2867, 0.5439, 0.7075], ["Y", 0.0053, 0.2573, 0.6662], ["Y", 0.5242, 0.6664, 0.8383], ["O", 0.1917, 0.0361, 0.7085], ["Y", 0.5308, 0.7872, 0.5248], ["Y", 0.7302, 0.3999, 0.3978], ["O", 0.0451, 0.7577, 0.293], ["Y", 0.4466, 0.4963, 0.4603], ["O", 0.0571, 0.4902, 0.8361], ["O", 0.4545, 0.4772, 0.7036], ["Y", 0.6448, 0.8741, 0.7102], ["O", 0.0764, 0.2821, 0.3253], ["O", 0.1471, 0.0212, 0.3456], ["Y", 0.2687, 0.8324, 0.2796], ["Y", 0.6299, 0.6801, 0.3481], ["O", 0.5793, 0.0885, 0.6819], ["O", 0.8756, 0.0545, 0.2666], ["O", 0.0701, 0.5087, 0.6893], ["O", 0.5818, 0.8578, 0.3407], ["O", 0.8797, 0.0327, 0.7183], ["Y", 0.4549, 0.4669, 0.6114], ["Y", 0.4109, 0.146, 0.8553], ["Y", 0.6926, 0.4444, 0.5344], ["O", 0.8614, 0.2794, 0.7355], ["O", 0.7018, 0.3941, 0.7539], ["Ga", 0.676, 0.923, 0.2727], ["O", 0.9201, 0.3726, 0.2486], ["Y", 0.8221, 0.7921, 0.5722], ["O", 0.8335, 0.1054, 0.4309], ["Ga", 0.3424, 0.7718, 0.6194], ["O", 0.2178, 0.3891, 0.6339], ["Y", 0.1948, 0.1618, 0.5003], ["O", 0.2996, 0.0441, 0.4584], ["O", 0.4516, 0.1306, 0.7721], ["Y", 0.9626, 0.5171, 0.7616], ["O", 0.6212, 0.7348, 0.4459], ["Ga", 0.8721, 0.1405, 0.7733], ["O", 0.8684, 0.8336, 0.3729], ["O", 0.2671, 0.0695, 0.5655], ["Y", 0.0912, 0.8455, 0.4028], ["O", 0.6855, 0.1096, 0.2902], ["O", 0.162, 0.7355, 0.468], ["Y", 0.1593, 0.3572, 0.8321], ["Y", 0.0308, 0.3145, 0.4108], ["O", 0.6038, 0.1951, 0.5294], ["Y", 0.9532, 0.9051, 0.294], ["O", 0.4079, 0.5749, 0.3799], ["Y", 0.3359, 0.7217, 0.4139], ["O", 0.3414, 0.3687, 0.5364], ["O", 0.5133, 0.904, 0.2313], ["O", 0.4124, 0.7806, 0.6931], ["O", 0.3262, 0.5213, 0.8906], ["Ga", 0.6515, 0.2042, 0.7421], ["Ga", 0.213, 0.1041, 0.6322], ["Y", 0.1858, 0.4647, 0.5562], ["O", 0.7043, 0.4817, 0.6247], ["O", 0.1623, 0.6527, 0.5858], ["Y", 0.6523, 0.0585, 0.38], ["O", 0.1525, 0.3076, 0.744], ["O", 0.4806, 0.8313, 0.8559], ["O", 0.0585, 0.2665, 0.5003], ["O", 0.7248, 0.7831, 0.27], ["Y", 0.2458, 0.6991, 0.8463], ["O", 0.1392, 0.5317, 0.3809], ["O", 0.4111, 0.6479, 0.6006], ["O", 0.2951, 0.8694, 0.364], ["O", 0.4778, 0.2292, 0.299], ["Y", 0.3479, 0.1641, 0.3759], ["Y", 0.6856, 0.5636, 0.7113], ["Ga", 0.8995, 0.2226, 0.2933], ["O", 0.6698, 0.0419, 0.7801], ["O", 0.2577, 0.9237, 0.8731], ["O", 0.4609, 0.4973, 0.2801], ["Y", 0.8373, 0.1896, 0.5231], ["O", 0.9359, 0.3316, 0.5921], ["O", 0.2873, 0.9063, 0.6409], ["O", 0.9289, 0.1574, 0.8425], ["Y", 0.325, 0.9229, 0.7265], ["O", 0.3302, 0.0203, 0.2261], ["O", 0.6082, 0.4362, 0.4555], ["H", 0.3011, 0.0836, 0.2402], ["H", 0.9872, 0.3992, 0.2197], ["H", 0.7298, 0.46, 0.2039], ["H", 0.4875, 0.8406, 0.201], ["H", 0.327, 0.5033, 0.9285], ["H", 0.8177, 0.8544, 0.8745], ["H", 0.1639, 0.9056, 0.8795], ["H", 0.6985, 0.2762, 0.8936]]}, "structure_after_r2scan": {"lattice_angstrom": [[11.0, 0.0, 0.0], [-5.5, 9.526, 0.0], [0.0, 0.0, 24.712]], "sites_fractional": [["Mo", 0.1722, 0.7064, 0.0589], ["S", 0.8399, 0.3747, 0.9946], ["S", 0.8384, 0.3732, 0.1207], ["Mo", 0.3379, 0.0388, 0.0588], ["S", 0.0062, 0.7078, 0.9956], ["S", 0.0052, 0.7057, 0.1224], ["Mo", 0.1726, 0.2066, 0.0598], ["S", 0.8413, 0.8741, 0.9963], ["S", 0.84, 0.8747, 0.1228], ["Mo", 0.3392, 0.5403, 0.0596], ["S", 0.0078, 0.2073, 0.9955], ["S", 0.0059, 0.2077, 0.1226], ["Mo", 0.5057, 0.8731, 0.0586], ["S", 0.1727, 0.5406, 0.996], ["S", 0.1714, 0.5395, 0.1225], ["Mo", 0.5067, 0.3751, 0.0599], ["S", 0.1718, 0.0403, 0.9959], ["S", 0.1728, 0.0399, 0.1227], ["Mo", 0.6735, 0.7083, 0.0591], ["S", 0.3395, 0.372, 0.9975], ["S", 0.3395, 0.374, 0.1234], ["Mo", 0.8411, 0.041, 0.0589], ["S", 0.506, 0.7064, 0.996], ["S", 0.5063, 0.7076, 0.1225], ["Mo", 0.6729, 0.2075, 0.0573], ["S", 0.3389, 0.8726, 0.9954], ["S", 0.3387, 0.8723, 0.1217], ["Mo", 0.8387, 0.5406, 0.0584], ["S", 0.5034, 0.2078, 0.9957], ["S", 0.5059, 0.2052, 0.121], ["Mo", 0.0062, 0.8738, 0.0595], ["S", 0.6716, 0.5411, 0.9955], ["S", 0.674, 0.543, 0.1222], ["Mo", 0.0057, 0.3735, 0.0584], ["S", 0.6738, 0.0392, 0.9951], ["S", 0.6736, 0.042, 0.1212], ["Ga", 0.9826, 0.5749, 0.4688], ["Ga", 0.4764, 0.0719, 0.4706], ["Y", 0.2782, 0.4774, 0.3056], ["O", 0.7644, 0.9395, 0.5354], ["O", 0.8613, 0.3099, 0.3556], ["O", 0.2558, 0.2772, 0.4216], ["O", 0.8624, 0.3823, 0.4732], ["O", 0.3218, 0.5701, 0.7928], ["O", 0.0414, 0.0747, 0.6264], ["Y", 0.4806, 0.0974, 0.6062], ["O", 0.0001, 0.7954, 0.6129], ["O", 0.7159, 0.8258, 0.883], ["O", 0.7394, 0.7708, 0.6547], ["O", 0.6191, 0.1768, 0.8821], ["O", 0.2087, 0.6171, 0.2733], ["Y", 0.5634, 0.1491, 0.2381], ["Y", 0.0101, 0.5431, 0.3215], ["O", 0.3372, 0.6038, 0.4876], ["O", 0.4404, 0.9006, 0.5631], ["O", 0.0151, 0.9109, 0.4891], ["O", 0.6863, 0.5093, 0.3301], ["O", 0.9138, 0.6578, 0.7101], ["O", 0.3202, 0.2629, 0.8275], ["O", 0.5534, 0.1726, 0.4047], ["O", 0.649, 0.7165, 0.7634], ["Y", 0.9553, 0.5648, 0.6287], ["Y", 0.1555, 0.8339, 0.5467], ["Y", 0.3311, 0.2524, 0.7361], ["O", 0.613, 0.5961, 0.5425], ["O", 0.5121, 0.9276, 0.4536], ["O", 0.9342, 0.6055, 0.3995], ["O", 0.9081, 0.6166, 0.5312], ["O", 0.1728, 0.7387, 0.7726], ["Ga", 0.5629, 0.417, 0.2754], ["Y", 0.9642, 0.8838, 0.6896], ["O", 0.3964, 0.2332, 0.646], ["Y", 0.8329, 0.9095, 0.4511], ["O", 0.6642, 0.382, 0.2195], ["Y", 0.6817, 0.009, 0.865], ["Y", 0.286, 0.5374, 0.7055], ["Y", 0.0064, 0.2514, 0.6642], ["Y", 0.5206, 0.6585, 0.836], ["O", 0.1899, 0.0272, 0.7086], ["Y", 0.5308, 0.7835, 0.5241], ["Y", 0.7273, 0.3954, 0.3938], ["O", 0.0333, 0.744, 0.2872], ["Y", 0.4477, 0.4911, 0.46], ["O", 0.0549, 0.4829, 0.8352], ["O", 0.4528, 0.4697, 0.7022], ["Y", 0.6421, 0.8672, 0.7079], ["O", 0.0826, 0.2818, 0.3201], ["O", 0.1633, 0.0116, 0.3384], ["Y", 0.2568, 0.8322, 0.2788], ["Y", 0.6458, 0.6866, 0.3537], ["O", 0.5795, 0.0803, 0.6799], ["O", 0.876, 0.0509, 0.265], ["O", 0.0687, 0.5016, 0.6887], ["O", 0.589, 0.8586, 0.3432], ["O", 0.8764, 0.0259, 0.716], ["Y", 0.4538, 0.4586, 0.6094], ["Y", 0.4087, 0.139, 0.852], ["Y", 0.6947, 0.4351, 0.5306], ["O", 0.8592, 0.2727, 0.7342], ["O", 0.7, 0.3876, 0.7526], ["Ga", 0.6779, 0.9193, 0.2743], ["O", 0.9234, 0.375, 0.2479], ["Y", 0.8152, 0.7741, 0.5715], ["O", 0.8413, 0.1058, 0.4314], ["Ga", 0.3421, 0.7672, 0.6186], ["O", 0.2181, 0.3852, 0.6324], ["Y", 0.1909, 0.1562, 0.5011], ["O", 0.2983, 0.0448, 0.4535], ["O", 0.4506, 0.1251, 0.7698], ["Y", 0.9602, 0.511, 0.7603], ["O", 0.625, 0.7322, 0.4449], ["Ga", 0.8696, 0.133, 0.7713], ["O", 0.8828, 0.842, 0.3744], ["O", 0.2687, 0.0631, 0.5628], ["Y", 0.0962, 0.8464, 0.4045], ["O", 0.6898, 0.1097, 0.291], ["O", 0.16, 0.7291, 0.468], ["Y", 0.1569, 0.3502, 0.8299], ["Y", 0.0488, 0.3061, 0.4085], ["O", 0.5984, 0.1881, 0.527], ["Y", 0.9576, 0.9016, 0.2929], ["O", 0.4188, 0.563, 0.3746], ["Y", 0.3424, 0.7147, 0.4109], ["O", 0.3384, 0.3624, 0.5347], ["O", 0.5157, 0.9012, 0.2332], ["O", 0.4084, 0.7741, 0.6925], ["O", 0.3229, 0.5158, 0.8905], ["Ga", 0.6519, 0.1991, 0.7392], ["Ga", 0.214, 0.0908, 0.6312], ["Y", 0.1877, 0.4633, 0.5547], ["O", 0.7048, 0.479, 0.6218], ["O", 0.1618, 0.6478, 0.5854], ["Y", 0.66, 0.0593, 0.3812], ["O", 0.151, 0.3011, 0.7427], ["O", 0.4772, 0.8241, 0.8555], ["O", 0.0581, 0.268, 0.5004], ["O", 0.7248, 0.7772, 0.2721], ["Y", 0.2432, 0.6915, 0.8439], ["O", 0.1478, 0.5229, 0.382], ["O", 0.4117, 0.6433, 0.5995], ["O", 0.2781, 0.8408, 0.363], ["O", 0.4825, 0.2289, 0.2992], ["Y", 0.3485, 0.1712, 0.3744], ["Y", 0.6844, 0.5587, 0.7092], ["Ga", 0.9016, 0.221, 0.2919], ["O", 0.6669, 0.0341, 0.779], ["O", 0.2516, 0.917, 0.8694], ["O", 0.4314, 0.4589, 0.2593], ["Y", 0.8373, 0.1901, 0.5218], ["O", 0.9346, 0.3305, 0.5914], ["O", 0.2855, 0.9034, 0.6392], ["O", 0.925, 0.1502, 0.8411], ["Y", 0.3229, 0.9168, 0.7249], ["O", 0.3309, 0.0223, 0.2242], ["O", 0.6027, 0.4252, 0.4523], ["H", 0.3017, 0.0842, 0.2399], ["H", 0.0014, 0.4116, 0.2229], ["H", 0.7652, 0.434, 0.224], ["H", 0.479, 0.8248, 0.2076], ["H", 0.3273, 0.4951, 0.9279], ["H", 0.8107, 0.845, 0.8784], ["H", 0.16, 0.894, 0.8562], ["H", 0.7007, 0.2688, 0.8863]]}, "definitions": "The barrier for holes is the channel's valence edge less the insulator's, and that for electrons is the insulator's conduction edge less the channel's. By our own rule, the glass's valence edge passes over one filled level for every 20 anions, which in oxides usually puts it 0.2 to 0.7 eV under the highest, and with nitrogen can put it further. Its conduction edge passes over up to as many empty levels that are spread over fewer than ten atoms.", "run_times": ["r²SCAN and HSE06 on the channel in our DFT code, 2 runs (3 to 12 atoms): 8 to 30 s each on 16 vCPUs (AMD EPYC, Intel Xeon).", "melt, quench and vibrations of the glass with PET-MAD, 6 runs (100 atoms): 1,269 to 1,953 s each on 4 vCPUs (AMD EPYC).", "r²SCAN relaxation of the glass in our DFT code, 6 runs (100 atoms): 99 to 642 s each on 16 vCPUs (AMD EPYC, Intel Xeon).", "levels of the glass in our DFT code, once with HSE06 and twice with dielectric-dependent PBE0, 6 runs (100 atoms): 203 to 307 s each on 16 vCPUs (AMD EPYC).", "melt and quench of the film with PET-MAD, 16 runs (127 atoms): 789 to 1,970 s each on 4 vCPUs (AMD EPYC, Intel Xeon).", "relaxation of the sheet on the film with PET-MAD and D3, 16 runs (163 atoms): 282 to 699 s each on 4 vCPUs (AMD EPYC, Intel Xeon).", "r²SCAN+rVV10 relaxation of the stack in our DFT code, 16 runs (163 atoms): 71 to 140 s each on 16 vCPUs (AMD EPYC)."]}